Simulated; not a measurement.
{"formula": "Cs2SnAs2Te6", "space_group": "P-3", "property": "electric field gradients and quadrupole couplings", "method": {"name": "r²SCAN+rVV10", "program": "dft", "known_error": "In our tests on 74 crystals, 83 quadrupole couplings of various elements lay typically 10% from the measured ones, and within 25% four times in five, though small ones can be far off."}, "notes": ["The gradients are for atoms at rest. Vzz is the tensor's principal value of largest size. A coupling is the size of eQVzz/h, for the isotope's tabulated quadrupole moment Q (Stone, IAEA, INDC(NDS)-0833, 2021).", "Spin–orbit coupling is left out, which can move the gradients at and beside Sn and Te. In our tests it moved some heavy elements' by next to nothing, and Bi's in Bi₂Se₃ by over half.", "The remaining notes are on the crystal's structure and ground state.", "Without spin–orbit coupling, a narrow gap in r²SCAN+rVV10 of a compound of Sb, Te, Hg or Tl can be too wide as well as too narrow."], "caution": "Some of these results are doubtful; see the notes after them.", "values": {"sites": {"Cs": {"Vzz_1e21_V_per_m2": 0.77, "asymmetry": 0.0, "isotope": "133Cs", "quadrupole_coupling_size_MHz": 0.064, "highest_NQR_line_MHz": 0.014}, "Sn": {"Vzz_1e21_V_per_m2": -2.11, "asymmetry": 0.0}, "As": {"Vzz_1e21_V_per_m2": -14.7, "asymmetry": 0.0, "Vzz_axis": "along c", "isotope": "75As", "quadrupole_coupling_size_MHz": 111, "highest_NQR_line_MHz": 55.3}, "Te": {"Vzz_1e21_V_per_m2": 57.5, "asymmetry": 0.9}}}, "structure": {"cell": {"a": 7.769, "c": 8.241}, "sites": [["Cs", "2d", "1/3", "2/3", 0.3808], ["Sn", "1a", 0, 0, 0], ["As", "2d", "1/3", "2/3", 0.9279], ["Te", "6g", 0.1287, 0.332, 0.7711]], "relaxed_in": "r²SCAN+rVV10", "starting_structure": "a guess, made by putting other elements into a structure that a learned potential had relaxed, and scaling its cell"}, "ground_state": {"method": "r²SCAN+rVV10", "program": "dft", "energy_above_hull_meV_per_atom": 49, "magnetic_order": "none"}, "notes_on_the_results": {"notes": ["By Löwdin's projections, As's p orbital along the axis of Vzz holds 1.21 electrons, and the two across it 0.96 each on average. These counts move charge from anions to cations, so they compare only between sites with like neighbours, and to about 0.03 electron. In our tests such counts followed large changes of a gradient, but not always those of about 10%.", "Where the asymmetry is near 1, Vzz's sign and axis say little."]}, "run_times": {"this_property": ["r²SCAN+rVV10 single point with electric field gradients (11 atoms, 5×5×5 k-mesh): 11 s on 16 vCPUs (Intel Xeon).", "r²SCAN+rVV10 single point (11 atoms, 5×5×5 k-mesh): 12 s on 16 vCPUs (Intel Xeon).", "Together these used 6.1 vCPU-minutes."]}}